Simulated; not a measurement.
{"material": "PtSi on AlP(001)", "family": "semiconductors under one contact", "design": {"semiconductor": "AlP", "face": "(001)", "contact": "PtSi"}, "name": "PtSi on AlP(001)", "semiconductor": "AlP", "semiconductor_face": "(001)", "contact": "PtSi", "contact_structure": "MnP type", "contact_space_group": "Pnma", "spin": "none, so any magnetic order is left out", "terminating_element": null, "segregated_element": null, "method": "Periodic cells of alternating semiconductor and contact, each with two interfaces and its own orientation of the contact, which takes the strain. The learned potential PET-MAD chose each cell's endings and arrangement. Our DFT code then relaxed all but the semiconductor's middle in r²SCAN (PAW, 480 eV). A barrier joins r²SCAN's Fermi level to the bulk's HSE06 band edges through the electrostatic potential in that middle, with spin–orbit coupling in the valence edge. It and the interface energy are means of the cell's two interfaces. The interface energy is against the bulk semiconductor and the strained contact, whose strain energy is the learned potential's, at the chemical potentials given, which are in the middle of any range that is left free, and against the pure element for any added atoms. That with no reservoir has each cell at the potentials that favour it least, of those that the two crystals allow. A relaxation has settled once its forces are under 0.12 eV/Å and the next step promises under 0.03 eV, or once they are under 0.35 eV/Å and two steps have gained under 0.03 eV.", "check_against_measurements": {"summary": "The calculated electron barriers were compared with 84 published values, for cleanly laid metals and a few silicides on 16 semiconductors, and their difference between two semiconductors under one contact was 0.42 eV off (root mean square), or 0.38 eV without two partly finished cases. Diamond, SiC, GaN and ZnO were then set aside, as their barriers had been 0.6 to 1.2 eV off in separate checks of changing the contact, and on the other eleven it was 0.30 eV off, against 0.58 eV for predicting none, with barriers that were 0.16 eV too low on average, and nearly 0.4 eV on ZnS, ZnTe and CdTe. The difference between two contacts on one III–V crystal was worse than predicting none, and so was that between two nitrides or other such compounds on Si or Ge. On Ge, counting a later comparison, six of the seven contacts that were calculated under 0.35 eV measure 0.49 to 0.60. The ordered alloys, InAs, GaSb, AlSb, AlP, BP, BAs, BeTe, CdSe, the polar faces of CdS, compound contacts on any of these but Si and Ge, hole barriers, interface energies and the effect of changing the face are unchecked.", "properties": {"electron barrier": {"bar": "missed, with an error in a change of 0.42 eV, against a bar of 0.40 and 1.50 for predicting no change, once two partly finished cases are counted", "least_change_taken_as_resolved": "0.45 eV"}}, "failed": {"a barrier's change between two contacts on one III–V crystal": "an error in a change of 0.22 eV, against a bar of 0.40 and 0.17 for predicting no change", "a barrier's change between two nitrides or other such compounds on Si or Ge": "an error in a change of 0.36 eV, against a bar of 0.40 and 0.26 for predicting no change"}}, "notes": ["with one cell, the barrier is that of the arrangement found, and another search could give a different one", "every interface is clean and at 0 K; the search lets the outer 3 to 4 Å of each crystal mix, which for a reactive metal can take up most or all of the contact, as that may be only 11 Å thick", "the search is short and can miss the lowest arrangement, and the barriers have no image lowering or band bending", "the k-mesh is shifted to leave out the zone's centre, so states at a band's very edge aren't sampled; a negative barrier means that the Fermi level lies in the band, and its size is rough", "VASP supplied the band edges' small steps from the k-mesh to the true extrema, and the spin–orbit shift"], "electron_barrier_eV": 0.93, "hole_barrier_eV": 1.33, "hse06_band_gap_eV": 2.26, "interface_energy_J_per_m2": 0.65, "interface_energy_with_no_reservoir_J_per_m2": 1.7, "values_are": "means over the cells", "cells_without_a_result": 0, "barrier_standard_error_eV": 0.14, "barrier_standard_error_is": "from the 0.14 eV by which such a contact's cells usually scatter", "chemical_potentials_against_the_elements_eV": {"Al": -0.75, "P": -0.75, "Pt": -0.69, "Si": -0.69}, "cells": [{"contact_face": "(001)", "contact_strains_percent": [1.0, -2.5], "area_angstrom2": 59.9, "formula": "Al41P37Pt36Si29", "electron_barrier_eV": 0.93, "hole_barrier_eV": 1.33, "interface_energy_J_per_m2": 0.65, "k_mesh": [6, 2, 1], "largest_force_eV_per_angstrom": 0.128, "relaxation_settled": true, "thickest_mixed_layer_angstrom": 0.0, "contact_atoms": 65, "contact_atoms_over_3.6_angstrom_from_the_semiconductors": 45, "structure_from_the_learned_potential": {"lattice_angstrom": [[3.869, 3.869, 0.0], [-7.738, 7.738, 0.0], [3.628, -4.13, 43.213]], "species": ["Pt", "Pt", "Pt", "Si", "Si", "Si", "Si", "Si", "Si", "Pt", "Pt", "Pt", "Pt", "Pt", "Pt", "Al", "Al", "Al", "Al", "Al", "P", "P", "P", "P", "Al", "Al", "Al", "Al", "P", "P", "P", "P", "Al", "Al", "Al", "Al", "P", "P", "P", "P", "Al", "Al", "Al", "Al", "P", "P", "P", "P", "Al", "Al", "Al", "Al", "P", "P", "P", "P", "Al", "Al", "Al", "Al", "P", "P", "P", "P", "Al", "Al", "Al", "Al", "P", "P", "P", "P", "Al", "Al", "Al", "Al", "P", "P", "P", "P", "Al", "Al", "Al", "Al", "P", "P", "P", "P", "Al", "Al", "Al", "Al", "P", "Pt", "Pt", "Pt", "Pt", "Pt", "Pt", "Si", "Si", "Si", "Si", "Si", "Pt", "Pt", "Pt", "Pt", "Pt", "Pt", "Si", "Si", "Si", "Si", "Si", "Si", "Pt", "Pt", "Pt", "Pt", "Pt", "Pt", "Si", "Si", "Si", "Si", "Si", "Si", "Pt", "Pt", "Pt", "Pt", "Pt", "Pt", "Si", "Si", "Si", "Si", "Si", "Si", "Pt", "Pt", "Pt"], "cartesian_positions_angstrom": [[-1.39, 3.358, -16.285], [-4.025, 5.935, -16.312], [-6.55, 8.56, -16.153], [2.6, 4.781, -15.516], [-2.56, 10.001, -15.448], [-0.136, 7.264, -15.468], [-0.248, 4.611, -14.433], [-5.325, 9.72, -14.364], [-3.019, 6.977, -14.41], [-2.67, 4.572, -13.932], [-0.129, 2.228, -13.714], [-5.487, 7.44, -13.456], [1.895, 4.063, -13.332], [-3.172, 9.04, -13.304], [-0.956, 6.686, -13.252], [-2.418, 2.509, -12.49], [-4.585, 5.2, -12.443], [-7.606, 7.806, -11.944], [0.422, 3.593, -11.459], [-4.245, 7.836, -11.344], [0.015, 5.754, -10.506], [-3.901, 9.839, -10.242], [-3.929, 5.816, -10.241], [0.071, 1.747, -10.138], [-1.891, 5.822, -9.007], [1.903, 5.783, -8.944], [-1.973, 9.686, -8.861], [-5.778, 9.682, -8.777], [-1.931, 3.883, -7.612], [-1.929, 7.714, -7.562], [1.908, 3.906, -7.488], [-5.784, 7.725, -7.464], [-0.006, 0.009, -6.135], [-0.036, 3.87, -6.152], [-3.855, 3.872, -6.18], [-3.84, 7.729, -6.135], [0.0, 1.935, -4.788], [0.0, 5.804, -4.788], [-3.869, 5.804, -4.788], [-3.869, 9.673, -4.788], [-1.935, 9.673, -3.42], [1.935, 1.935, -3.42], [1.935, 5.804, -3.42], [-1.935, 5.804, -3.42], [-5.804, 7.738, -2.052], [1.935, 3.869, -2.052], [-1.935, 3.869, -2.052], [-1.935, 7.738, -2.052], [-3.869, 3.869, -0.684], [-3.869, 7.738, -0.684], [0.0, 0.0, -0.684], [0.0, 3.869, -0.684], [-3.869, 5.804, 0.684], [-3.869, 9.673, 0.684], [0.0, 1.935, 0.684], [0.0, 5.804, 0.684], [1.935, 5.804, 2.052], [-1.935, 5.804, 2.052], [-5.804, 5.804, 2.052], [1.935, 1.935, 2.052], [-1.935, 3.869, 3.42], [-1.935, 7.738, 3.42], [-5.804, 7.738, 3.42], [1.935, 3.869, 3.42], [0.0, 0.0, 4.788], [0.0, 3.869, 4.788], [-3.869, 3.869, 4.788], [-3.869, 7.738, 4.788], [-0.014, 1.936, 6.153], [0.004, 5.807, 6.17], [-3.845, 5.799, 6.151], [-3.885, 9.671, 6.16], [-1.922, 9.65, 7.483], [1.905, 1.945, 7.528], [-1.929, 1.954, 7.548], [-1.924, 5.797, 7.553], [-5.81, 7.702, 8.838], [-1.911, 7.754, 8.902], [1.886, 3.882, 8.91], [-1.911, 3.875, 8.954], [-3.882, 11.545, 10.195], [-3.881, 7.763, 10.202], [0.014, 7.711, 10.308], [-0.001, 3.924, 10.396], [0.136, 1.826, 11.521], [-3.863, 5.85, 11.564], [-4.084, 9.621, 11.672], [-0.037, 5.902, 11.799], [-5.883, 6.193, 12.609], [-1.806, 1.823, 12.821], [1.686, 1.756, 13.358], [-3.208, 6.467, 13.754], [-1.074, 3.747, 13.994], [-0.728, 6.146, 14.232], [-3.514, 8.927, 14.314], [1.347, 3.973, 14.553], [-5.763, 7.343, 14.755], [-0.34, 1.809, 15.189], [-2.947, 4.463, 15.207], [-1.451, 8.244, 15.389], [-4.263, 11.022, 15.494], [-1.42, 5.72, 16.498], [-4.297, 8.21, 16.5], [0.908, 3.071, 16.748], [-4.327, 5.753, 17.311], [-6.822, 8.262, 17.384], [-1.644, 3.115, 17.473], [-2.281, 7.588, 17.798], [-4.812, 10.127, 17.933], [0.31, 5.018, 18.013], [-3.677, 3.697, 18.569], [-6.22, 6.274, 18.643], [-1.084, 1.101, 18.633], [-3.529, 6.416, 19.562], [-6.104, 8.966, 19.646], [-0.949, 3.836, 19.662], [-1.011, 6.353, 20.321], [-3.54, 8.872, 20.316], [1.615, 3.716, 20.34], [-2.972, 4.444, 20.942], [-5.521, 6.988, 20.976], [-0.382, 1.846, 20.981], [-1.576, 8.332, 21.667], [-4.143, 10.893, 21.645], [0.995, 5.762, 21.625], [-1.712, 5.644, 22.643], [-4.268, 8.204, 22.651], [0.877, 3.048, 22.655], [-4.224, 5.702, 23.359], [-6.813, 8.284, 23.333], [-1.673, 3.138, 23.35], [-2.284, 7.634, 23.997], [-4.856, 10.199, 23.968], [0.296, 5.04, 23.95], [-3.634, 3.714, 24.706], [-6.23, 6.277, 24.672], [-1.11, 1.081, 24.642], [-3.48, 6.409, 25.699], [-6.09, 8.99, 25.662], [-0.945, 3.849, 25.68], [-0.958, 6.33, 26.379], [-3.598, 8.931, 26.406], [1.528, 3.761, 26.439]]}, "structure_relaxed_in_r2scan": {"lattice_angstrom": [[3.869, 3.869, 0.0], [-7.738, 7.738, 0.0], [3.616, -4.227, 43.179]], "species": ["Pt", "Pt", "Pt", "Si", "Si", "Si", "Si", "Si", "Si", "Pt", "Pt", "Pt", "Pt", "Pt", "Pt", "Al", "Al", "Al", "Al", "Al", "P", "P", "P", "P", "Al", "Al", "Al", "Al", "P", "P", "P", "P", "Al", "Al", "Al", "Al", "P", "P", "P", "P", "Al", "Al", "Al", "Al", "P", "P", "P", "P", "Al", "Al", "Al", "Al", "P", "P", "P", "P", "Al", "Al", "Al", "Al", "P", "P", "P", "P", "Al", "Al", "Al", "Al", "P", "P", "P", "P", "Al", "Al", "Al", "Al", "P", "P", "P", "P", "Al", "Al", "Al", "Al", "P", "P", "P", "P", "Al", "Al", "Al", "Al", "P", "Pt", "Pt", "Pt", "Pt", "Pt", "Pt", "Si", "Si", "Si", "Si", "Si", "Pt", "Pt", "Pt", "Pt", "Pt", "Pt", "Si", "Si", "Si", "Si", "Si", "Si", "Pt", "Pt", "Pt", "Pt", "Pt", "Pt", "Si", "Si", "Si", "Si", "Si", "Si", "Pt", "Pt", "Pt", "Pt", "Pt", "Pt", "Si", "Si", "Si", "Si", "Si", "Si", "Pt", "Pt", "Pt"], "cartesian_positions_angstrom": [[-1.388, 3.432, -16.317], [-3.986, 6.067, -16.344], [-6.543, 8.613, -16.182], [2.542, 4.801, -15.547], [-2.644, 9.988, -15.58], [-0.101, 7.37, -15.662], [-0.213, 4.627, -14.494], [-5.265, 9.754, -14.431], [-3.292, 6.802, -14.214], [-2.679, 4.523, -13.925], [-0.217, 2.257, -13.79], [-5.525, 7.438, -13.546], [1.874, 4.044, -13.37], [-3.133, 8.978, -13.415], [-1.008, 6.722, -13.561], [-2.514, 2.449, -12.477], [-4.655, 5.146, -12.421], [-7.708, 7.777, -11.902], [0.415, 3.574, -11.488], [-4.176, 7.886, -11.416], [0.064, 5.709, -10.438], [-3.93, 9.847, -10.204], [-3.946, 5.851, -10.281], [0.072, 1.733, -10.142], [-1.897, 5.819, -9.036], [1.924, 5.758, -8.917], [-1.98, 9.693, -8.876], [-5.794, 9.678, -8.762], [-1.934, 3.886, -7.614], [-1.93, 7.71, -7.578], [1.911, 3.894, -7.461], [-5.786, 7.716, -7.461], [-0.001, 0.004, -6.135], [-0.041, 3.871, -6.157], [-3.861, 3.872, -6.194], [-3.837, 7.728, -6.15], [0.0, 1.935, -4.788], [0.0, 5.804, -4.788], [-3.869, 5.804, -4.788], [-3.869, 9.673, -4.788], [-1.935, 9.673, -3.42], [1.935, 1.935, -3.42], [1.935, 5.804, -3.42], [-1.935, 5.804, -3.42], [-5.804, 7.738, -2.052], [1.935, 3.869, -2.052], [-1.935, 3.869, -2.052], [-1.935, 7.738, -2.052], [-3.869, 3.869, -0.684], [-3.869, 7.738, -0.684], [0.0, 0.0, -0.684], [0.0, 3.869, -0.684], [-3.869, 5.804, 0.684], [-3.869, 9.673, 0.684], [0.0, 1.935, 0.684], [0.0, 5.804, 0.684], [1.935, 5.804, 2.052], [-1.935, 5.804, 2.052], [-5.804, 5.804, 2.052], [1.935, 1.935, 2.052], [-1.935, 3.869, 3.42], [-1.935, 7.738, 3.42], [-5.804, 7.738, 3.42], [1.935, 3.869, 3.42], [0.0, 0.0, 4.788], [0.0, 3.869, 4.788], [-3.869, 3.869, 4.788], [-3.869, 7.738, 4.788], [-0.013, 1.936, 6.157], [0.009, 5.806, 6.175], [-3.842, 5.798, 6.155], [-3.888, 9.672, 6.164], [-1.922, 9.652, 7.486], [1.903, 1.942, 7.541], [-1.924, 1.946, 7.56], [-1.92, 5.795, 7.56], [-5.815, 7.698, 8.852], [-1.915, 7.758, 8.904], [1.893, 3.878, 8.93], [-1.898, 3.87, 8.96], [-3.878, 11.544, 10.226], [-3.885, 7.766, 10.216], [0.018, 7.706, 10.299], [0.007, 3.916, 10.421], [0.157, 1.819, 11.554], [-3.856, 5.847, 11.57], [-4.096, 9.616, 11.696], [-0.04, 5.904, 11.791], [-5.872, 6.134, 12.63], [-1.812, 1.832, 12.816], [1.694, 1.73, 13.398], [-3.161, 6.479, 13.739], [-1.04, 3.757, 13.95], [-0.721, 6.206, 14.27], [-3.534, 8.916, 14.328], [1.364, 3.964, 14.543], [-5.732, 7.271, 14.803], [-0.346, 1.816, 15.18], [-2.91, 4.451, 15.178], [-1.428, 8.276, 15.33], [-4.278, 11.018, 15.502], [-1.415, 5.716, 16.496], [-4.296, 8.206, 16.518], [0.928, 3.076, 16.739], [-4.358, 5.705, 17.286], [-6.871, 8.256, 17.392], [-1.663, 3.134, 17.479], [-2.319, 7.557, 17.8], [-4.832, 10.079, 17.938], [0.309, 5.001, 17.984], [-3.674, 3.706, 18.564], [-6.228, 6.28, 18.631], [-1.096, 1.143, 18.638], [-3.564, 6.39, 19.557], [-6.128, 8.946, 19.656], [-0.957, 3.827, 19.665], [-0.997, 6.337, 20.246], [-3.551, 8.846, 20.264], [1.613, 3.723, 20.286], [-2.976, 4.443, 20.928], [-5.539, 6.978, 20.967], [-0.375, 1.848, 20.98], [-1.598, 8.284, 21.613], [-4.165, 10.864, 21.595], [0.966, 5.731, 21.576], [-1.717, 5.651, 22.588], [-4.275, 8.198, 22.608], [0.886, 3.062, 22.622], [-4.256, 5.678, 23.274], [-6.841, 8.264, 23.268], [-1.699, 3.127, 23.253], [-2.315, 7.609, 23.927], [-4.869, 10.159, 23.904], [0.26, 5.037, 23.886], [-3.633, 3.72, 24.618], [-6.227, 6.284, 24.582], [-1.085, 1.141, 24.529], [-3.518, 6.345, 25.613], [-6.108, 8.978, 25.607], [-0.952, 3.842, 25.618], [-1.012, 6.354, 26.218], [-3.586, 8.905, 26.258], [1.598, 3.792, 26.177]]}}], "notes_on_the_results": {"notes": ["the search could add or remove atoms at the chemical potentials given, as if from a reservoir, and the interface energy includes what that gained; had the two crystals been their only source, with pure elements left over, the same cells would give 1.70 J/m², or less if those elements reacted in turn"]}, "run_times": ["structure search with the learned potential PET-MAD (143 atoms): 990 s on 16 vCPUs (AMD EPYC).", "r²SCAN relaxation in our DFT code (143 atoms): 188 s on 16 vCPUs (AMD EPYC).", "r²SCAN single point in our DFT code (143 atoms): 351 s on 16 vCPUs (AMD EPYC)."]}